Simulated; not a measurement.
{"formula": "CaAgFeF6", "space_group": "P4_2nm", "property": "altermagnetism and spin splitting", "method": {"name": "r²SCAN+U (U = 2.5 eV on Fe)", "program": "dft", "known_error": "Its classing of a given order agreed with a second analysis for all 137 antiferromagnets in our tests, so it is as sure as the calculated order and structure."}, "notes": ["The remaining notes are on the crystal's structure and ground state.", "In our tests on five chlorides and bromides, the gap in r²SCAN with a U was up to 1.5 eV too narrow. We have tested no fluoride, whose gap may be several eV too narrow.", "r²SCAN+U can choose the wrong magnetic order, or give one to a crystal that really has none."], "values": {"is_altermagnet": false, "largest_spin_moment_within_a_sphere_μB": 4.09, "best_other_order_less_best_altermagnet_meV_per_magnetic_atom": -0.9}, "structure": {"cell": {"a": 5.105, "c": 10.158}, "sites": [["Ag", "2a", 0, 0, 0], ["Ca", "2a", 0, 0, 0.3273], ["Fe", "2a", 0, 0, 0.6643], ["F", "4c", 0.1744, 0.1744, 0.5167], ["F", "4c", 0.1922, 0.1922, 0.799], ["F", "4c", 0.2317, 0.2317, 0.1763]], "relaxed_in": "r²SCAN+U (U = 2.5 eV on Fe)", "starting_structure": "a calculated one from the Alexandria database"}, "ground_state": {"method": "r²SCAN+U", "program": "dft", "energy_above_hull_meV_per_atom": 40, "magnetic_order": "antiferromagnetic"}, "notes_on_the_results": {"notes": ["In the calculated order, spins are opposed in all of the Fe–Fe pairs at 5.11 Å and in half at 6.23 Å. The real crystal's pattern can be another.", "It isn't an altermagnet, since a translation takes one spin's atoms to the other's, which makes the two spins' bands the same at every k-point. Of the orders that were searched, the best altermagnet lies 0.9 meV per Fe higher. That compares the best order of each sort on the structure and k-points of the search's rougher runs, and so leaves out what each gains by relaxing."]}}